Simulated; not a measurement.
{"formula": "Sr6GaN5", "space_group": "P6_3/mcm", "property": "refractive index and optical absorption", "method": {"name": "r²SCAN by independent particles, moved to HSE06's gap, without excitons, local fields, phonons or spin–orbit coupling", "program": "dft", "known_error": "In our tests on 54 crystals with direct gaps over 1.2 eV, it missed the refractive index measured below the gap by 3% on average, while Abbe numbers were about a quarter too high, and absorption near the edge was often only half the measured."}, "notes": ["The onsets share the error of HSE06's gap. In our tests on 150 semiconductors to which it gave 1 to 4 eV, HSE06 missed the measured gap by 0.3 eV on average, and was up to about 1 eV too narrow in ionic ones."], "caution": "Some of these results are doubtful; see the notes after them.", "structure": {"cell": {"a": 6.67, "c": 12.989}, "sites": [["Sr", "12k", 0.4074, 0, 0.124], ["Ga", "2a", 0, 0, 0.25], ["N", "4d", "1/3", "2/3", 0], ["N", "6g", 0.716, 0, 0.25]], "relaxed_in": "r²SCAN", "starting_structure": "a measured one from the Crystallography Open Database"}, "values": {"refractive_index_at_long_wavelengths": 2.28, "electronic_permittivity": 5.18, "refractive_index_at_589_nm": 2.56, "refractive_index_at_589_nm_by_polarisation": {"across c": 2.61, "along c": 2.47}, "birefringence_at_long_wavelengths": 0.119, "birefringence_at_589_nm": 0.135, "abbe_number": null, "onset_of_direct_absorption_at_1_per_μm_eV": 1.78, "onset_above_band_gap_eV": 0.62, "onset_of_direct_absorption_at_10_per_μm_eV": 2.52, "direct_absorption_at_589_nm_per_μm": 4.7, "efficiency_of_an_ideal_solar_cell_0.5_μm_thick_by_direct_absorption_percent": 16.1}, "ground_state": {"method": "r²SCAN", "program": "dft", "energy_above_hull_meV_per_atom": 0, "magnetic_order": "none"}, "notes_on_the_results": {"notes": ["Every transition is moved up by 0.64 eV, which makes the least direct gap 1.16 eV, as in HSE06. That is also its band gap.", "The transition across r²SCAN's least direct gap, at Γ, is forbidden or nearly so: its Kane energy 2|p|²/m is under 0.01 eV. The first transition at that point whose mean Kane energy is 1 eV or more lies 2.83 eV higher.", "Direct absorption that is under 1 per μm, but can still matter in a thick piece, begins at the least direct gap of 1.16 eV.", "Some polarisation reaches 1 per μm at 1.76 eV, and at 2.06 eV all of them do, a spread of 0.29 eV. By axis, it is first reached at 1.76 eV across c and 2.06 eV along c.", "Up to 8 eV, the mean ε₂, smoothed, has peaks of 1.9 at 2.6 eV, 3.6 at 3.8 eV and 7.1 at 4.9 eV.", "Light of 589 nm lies above the direct gap, so the index there is the real part of a complex one, which we haven't tested and which can change fast with the wavelength. The mean index doesn't rise from 656 nm to 486, where it is 2.53 and 2.49, so it has no Abbe number.", "Sunlight (AM1.5G) offers 41.7 mA/cm² above the band gap of 1.16 eV, of which a film 500 nm thick on a mirror, with no reflection at its front, absorbs 20.5. With only the radiative loss of a perfect absorber with that gap, a film's efficiency would be 16.1%. That is as uncertain as the absorption near the edge.", "The shift exceeds the gap that it corrects, so the strength of the absorption near the edge is uncertain.", "The remaining notes are on the crystal's structure and ground state.", "At its size, the gap in r²SCAN is typically 20 to 40% too narrow, by our tests, and can be under half the real one."]}, "run_times": {"this_property": ["HSE06 single point with band energies (24 atoms, 48 k-points, bands at 1 k-point): 75 s on 16 vCPUs (AMD EPYC).", "r²SCAN single point with independent-particle optics, 2 runs (24 atoms, 81 k-points): 36 s (1 k-point for the optics, 94 empty bands) and 31 min (155 empty bands) on 4 vCPUs.", "Together these used 2.4 vCPU-hours."]}}